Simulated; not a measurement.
{"formula": "NaMnCl3", "space_group": "R-3", "property": "band gap", "method": {"name": "HSE06, without phonons or spin–orbit coupling", "program": "dft", "known_error": "We have no test on such salts of divalent manganese, and in our tests on ten ionic halides without moments, to which it gave 4 to 6 eV, HSE06 was 1.1 to 2.6 eV narrower than the measured band gap."}, "notes": ["Whether the gap is direct is judged in the zone of the magnetic cell, which is twice as large as the crystal's primitive cell and folds its bands.", "Excitations within a partly filled d shell can absorb light far below this gap.", "The remaining notes are on the crystal's structure and ground state.", "r²SCAN+U can choose the wrong magnetic order, or give one to a crystal that really has none."], "caution": "The crystal's structure or ground state is in some doubt; see the notes after the results.", "structure": {"cell": {"a": 6.601, "c": 18.607}, "sites": [["Na", "6c", 0, 0, 0.1471], ["Mn", "6c", 0, 0, 0.3405], ["Cl", "18f", 0.0111, 0.3707, 0.9222]], "relaxed_in": "r²SCAN+U (U = 1.7 eV on Mn)", "starting_structure": "a measured one from the Crystallography Open Database"}, "values": {"band_gap_eV": 5.37, "gap_type": "indirect, but nearly direct", "least_direct_gap_eV": 5.4, "sizes_of_the_largest_moments_within_atomic_spheres_μB": {"Mn": 4.51}}, "ground_state": {"method": "r²SCAN+U", "program": "dft", "energy_above_hull_meV_per_atom": 5, "band_gap_eV": 4.55, "magnetic_order": "antiferromagnetic", "kind_of_order_is_decided_in_this_method": false}, "notes_on_the_results": {"notes": ["The remaining notes are on the crystal's structure and ground state.", "The magnetic order is undecided, since the lowest states are too close to rank with confidence."]}, "run_times": {"this_property": ["HSE06 single point with band energies (20 atoms, 16 k-points, bands at 4 k-points, spin-polarised): 45 s on 16 vCPUs (AMD EPYC)."]}}